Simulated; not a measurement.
{"formula": "Cs2TlWCl6", "space_group": "Fm-3m", "property": "magnetic ground state among collinear orders", "method": {"name": "r²SCAN+U+rVV10 (U = 3 eV on W)", "program": "dft", "known_error": "On oxides and halides with a U in our tests, it told rightly whether a magnet has a net moment or is an antiferromagnet in 158 of 184, missed measured ordered moments by 0.3 μB on average, and gave an order to 10 of 11 that really have none. Its competing phases and elements may have used any of our builds. Put on one zero, their energies agreed within 0.13 meV per atom in nine of ten, but about one magnetic run in fifty ended in another state."}, "notes": ["The moments are spins alone, and a site's is that within a sphere whose radius is about 0.4 of its atom's shortest bond. That holds only a third to three quarters of a 4d or 5d ion's spin.", "The values with spin–orbit coupling rest on a further run, with no atom moved and the spins started along c. All the others leave it out.", "The magnetic orders were compared without spin–orbit coupling, which is strong on W, and can change which is lowest."], "caution": "Some of these results are doubtful; see the notes after them.", "values": {"magnetic_order": "antiferromagnetic", "kind_of_order_is_decided_in_this_method": true, "net_moment_μB_per_formula_unit": 0.0, "site_moments_μB": {"W": [1.9, -1.9]}, "with_spin_orbit": {"sizes_of_spin_moments_μB": {"W": 1.87}}, "without_it_on_the_same_k_points": {"sizes_of_spin_moments_μB": {"W": 1.9}}, "list_of_orders": [{"order": "the ground state's order (spins opposed in half of the W–W pairs at 7.69 Å)", "energy_meV_per_magnetic_atom": -2.3}, {"order": "spins opposed in 2/3 of the W–W pairs at 7.69 Å", "energy_meV_per_magnetic_atom": -1.3}, {"order": "parallel spins", "energy_meV_per_magnetic_atom": 0}, {"order": "no moments", "energy_meV_per_magnetic_atom": 3387}]}, "structure": {"cell": {"a": 10.878}, "sites": [["Cs", "8c", 0.25, 0.25, 0.25], ["Tl", "4a", 0, 0, 0], ["W", "4b", 0.5, 0.5, 0.5], ["Cl", "24e", 0.2739, 0, 0]], "relaxed_in": "r²SCAN+U+rVV10 (U = 3 eV on W)", "starting_structure": "a calculated one from the Alexandria database"}, "ground_state": {"method": "r²SCAN+U+rVV10", "program": "dft", "energy_above_hull_meV_per_atom": 10}, "notes_on_the_results": {"notes": ["By their coarse meshes of k-points, the list's energies can be several meV off.", "Spins are opposed in half of the W–W pairs at 7.69 Å and in all at 10.88 Å. The spins form alternating (111) layers, 6.3 Å apart. With its spins parallel, the net moment is 3.00 μB per formula unit, which counts the spin outside the spheres too.", "This is the lowest state found from four collinear starts. The list's distances and energies, per W, are from rougher runs with fewer k-points, on the structure relaxed from parallel spins. With the full k-points, and relaxed only where that promised a gain, this state lies 2.0 meV per W below parallel spins. Relaxing this order promised next to no gain, so its structure is the one to which the parallel start relaxed. In the list, the state at +3387 is a metal.", "The gap in r²SCAN+U+rVV10 may be too narrow, but a U on Mo or W can also open a gap in a crystal that is really a metal."]}}